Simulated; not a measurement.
{"formula": "GaAl(BO3)2", "space_group": "R-3", "property": "infrared spectrum", "method": {"name": "r²SCAN, from the harmonic vibrations at Γ and the Born charges", "program": "dft", "known_error": "In our tests of r²SCAN on 200 measured infrared and Raman lines of 41 crystals, half of the frequencies were within 1.6% and nine in ten within 7%, soft ones worst, but no intensity was compared with a measurement."}, "notes": ["By symmetry, the optical modes are 4Ag + 4Eg, seen in Raman spectra alone; and 5Au + 5Eu, seen in infrared spectra alone.", "Only a few kinds of bond are examined in naming a mode's motion, so it may also stretch others.", "The lines are at their harmonic, transverse frequencies. Stability away from Γ wasn't calculated. Intensities are areas, averaged over directions and for a mole of the formula as it's written. A relative one has the largest as 100, and is null where symmetry forbids the line. Brackets give the direction of the field that is absorbed. Only the main shares of the kinetic energy are given.", "The remaining notes are on the crystal's structure and ground state.", "The gap in r²SCAN is typically 20 to 30% too narrow, by our tests."], "structure": {"cell": {"a": 4.519, "c": 13.97}, "sites": [["Ga", "3a", 0, 0, 0], ["Al", "3b", 0, 0, 0.5], ["B", "6c", 0, 0, 0.2482], ["O", "18f", 0.0094, 0.3092, 0.2482]], "relaxed_in": "r²SCAN", "starting_structure": "a calculated one from the Alexandria database"}, "values": {"infrared_active_lines": 10, "strongest_line_cm-1": 1255, "its_intensity_km_per_mol": 4702, "total_intensity_km_per_mol": 8804, "highest_polar_longitudinal_frequency_cm-1": 1437, "lines": [{"frequency_cm-1": 257, "symmetry": "Eu (⊥ c)", "relative_intensity": 8, "raman_active": false, "kinetic_energy": "Ga 59%, O 30%"}, {"frequency_cm-1": 265, "symmetry": "Au (∥ c)", "relative_intensity": 10, "raman_active": false, "kinetic_energy": "Ga 54%, O 40%"}, {"frequency_cm-1": 307, "symmetry": "Eg", "relative_intensity": null, "raman_active": true, "kinetic_energy": "O 85%", "motion": "shifts BO₃ groups"}, {"frequency_cm-1": 336, "symmetry": "Eu (⊥ c)", "relative_intensity": 1, "raman_active": false, "kinetic_energy": "O 81%", "motion": "turns BO₃ groups"}, {"frequency_cm-1": 424, "symmetry": "Eg", "relative_intensity": null, "raman_active": true, "kinetic_energy": "O 99%", "motion": "turns BO₃ groups"}, {"frequency_cm-1": 428, "symmetry": "Ag", "relative_intensity": null, "raman_active": true, "kinetic_energy": "O 73%, B 27%", "motion": "shifts BO₃ groups"}, {"frequency_cm-1": 432, "symmetry": "Au (∥ c)", "relative_intensity": 3, "raman_active": false, "kinetic_energy": "Al 57%, O 29%"}, {"frequency_cm-1": 453, "symmetry": "Eu (⊥ c)", "relative_intensity": 37, "raman_active": false, "kinetic_energy": "Al 67%, O 28%", "motion": "stretches Al–O"}, {"frequency_cm-1": 485, "symmetry": "Au (∥ c)", "relative_intensity": 3, "raman_active": false, "kinetic_energy": "O 59%, Al 28%", "motion": "turns BO₃ groups"}, {"frequency_cm-1": 530, "symmetry": "Ag", "relative_intensity": null, "raman_active": true, "kinetic_energy": "O 78%, B 22%", "motion": "turns BO₃ groups"}, {"frequency_cm-1": 680, "symmetry": "Eg", "relative_intensity": null, "raman_active": true, "kinetic_energy": "O 92%", "motion": "bends BO₃ groups"}, {"frequency_cm-1": 704, "symmetry": "Au (∥ c)", "relative_intensity": 19, "raman_active": false, "kinetic_energy": "B 71%, O 28%", "motion": "bends BO₃ groups"}, {"frequency_cm-1": 712, "symmetry": "Eu (⊥ c)", "relative_intensity": 6, "raman_active": false, "kinetic_energy": "O 90%", "motion": "bends BO₃ groups"}, {"frequency_cm-1": 757, "symmetry": "Ag", "relative_intensity": null, "raman_active": true, "kinetic_energy": "B 50%, O 50%", "motion": "bends BO₃ groups"}, {"frequency_cm-1": 939, "symmetry": "Ag", "relative_intensity": null, "raman_active": true, "kinetic_energy": "O 100%", "motion": "stretches B–O symmetrically"}, {"frequency_cm-1": 960, "symmetry": "Au (∥ c)", "relative_intensity": 0, "raman_active": false, "kinetic_energy": "O 99%", "motion": "stretches B–O symmetrically"}, {"frequency_cm-1": 1255, "symmetry": "Eu (⊥ c)", "relative_intensity": 100, "raman_active": false, "kinetic_energy": "B 74%, O 26%", "motion": "stretches B–O antisymmetrically"}, {"frequency_cm-1": 1260, "symmetry": "Eg", "relative_intensity": null, "raman_active": true, "kinetic_energy": "B 76%, O 24%", "motion": "stretches B–O antisymmetrically"}]}, "ground_state": {"method": "r²SCAN", "program": "dft", "energy_above_hull_meV_per_atom": 0, "magnetic_order": "none"}, "notes_on_the_results": {"notes": ["The Born charges, as means over directions and each element's atoms, are 3.37 for Ga, 3.24 for Al, 2.28 for B and −1.86 for O. A line's dipole needn't follow from the mean Born charges, since their principal values run from 1.20 to 2.81 for B and from −2.45 to −1.25 for O."]}, "run_times": {"this_property": ["r²SCAN DFPT Γ-point phonons, permittivity and Born charges with their ground state (10 atoms, 100 k-points, further k-points of its own for the field's response): 11 s on 16 vCPUs (AMD EPYC)."]}}